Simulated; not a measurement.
{"formula": "C7H9Cl2GaN", "space_group": "C2/m", "property": "orbital make-up of the electronic states", "method": {"name": "r²SCAN+rVV10, with Löwdin's projections of the states", "program": "our DFT code", "known_error": "In our tests on 61 crystals, our DFT code and VASP agreed within 0.05 eV on a centre and 1 point on a share nine times in ten, but another choice of orbitals often changes a share by 10 to 60% of itself, and typically moves a centre by 0.1 eV, or by 0.3 for an early metal's d and 0.7 for a metal's p."}, "notes": ["Our DFT code projects the states on free atoms' orbitals, made orthogonal by Löwdin's method, and our own script averages over energy, so counts and shares are approximate.", "A shell's centre is the mean energy of the middle 80% of its filled states, over all its element's atoms, and its marks are the means around their 10% and 90% points. Its count includes its share of the bonds, so a formally empty shell has one too.", "What a shell has below the lowest energy that is counted, as in the 2s bands of N, O and F, is left out, so its count can be short.", "Energies are from the valence-band top, and states are counted down to −12 eV, or −17 for Ga 4s. A shell may have gaps between its marks, so its centre is a mean and needn't be a level. Weight in a distant band can pull a mark far out, and the centre too.", "The shares of the highest filled and the lowest empty state are means over any states that are degenerate with them. Those within 0.3 eV can differ, since a flatter band nearby can outweigh that state.", "The rest of the states lies in shells that aren't named, such as most elements' outer s, or in no orbital, as between the atoms.", "The remaining notes are on the crystal's structure and ground state.", "In a crystal of molecules, the gap in r²SCAN+rVV10 was typically 35 to 45% narrower than by G₀W₀ in our tests."], "structure": {"cell": {"a": 17.2, "b": 7.188, "c": 8.505, "beta": 116.68}, "sites": [["N", "4i", 0.1328, 0, 0.412], ["H", "4i", 0.098, 0, 0.1452], ["H", "4i", 0.1764, 0, 0.6816], ["H", "4i", 0.1969, 0, 0.023], ["H", "4i", 0.3245, 0, 0.8941], ["H", "4i", 0.3715, 0, 0.4982], ["H", "8j", 0.105, 0.3788, 0.1705], ["H", "8j", 0.2042, 0.3785, 0.8512], ["Ga", "4i", 0.0075, 0, 0.3669], ["C", "4i", 0.1523, 0, 0.276], ["C", "4i", 0.1965, 0, 0.5774], ["C", "4i", 0.2378, 0, 0.3007], ["C", "4i", 0.2569, 0, 0.1457], ["C", "4i", 0.284, 0, 0.6158], ["C", "4i", 0.3037, 0, 0.4735], ["C", "4i", 0.3527, 0, 0.8021], ["Cl", "8j", 0.043, 0.2447, 0.8056]], "relaxed_in": "r²SCAN+rVV10", "starting_structure": "a measured one from the Crystallography Open Database"}, "values": {"filled_shells": {"N 2p": {"electrons_per_atom": 3.3, "centre_eV": -4.9, "lower_mark_eV": -8.6, "upper_mark_eV": -1.7}, "H 1s": {"electrons_per_atom": 0.7, "centre_eV": -4.82, "lower_mark_eV": -9.0, "upper_mark_eV": -2.5}, "Ga 4s": {"electrons_per_atom": 1.0, "centre_eV": -5.96, "lower_mark_eV": -13.7, "upper_mark_eV": -0.9}, "Ga 4p": {"electrons_per_atom": 1.2, "centre_eV": -2.43, "lower_mark_eV": -5.6, "upper_mark_eV": -0.1}, "C 2p": {"electrons_per_atom": 2.8, "centre_eV": -4.55, "lower_mark_eV": -8.7, "upper_mark_eV": -1.3}, "Cl 3p": {"electrons_per_atom": 5.5, "centre_eV": -1.67, "lower_mark_eV": -3.5, "upper_mark_eV": -0.8}}, "shares_within_0.3_eV_of_the_valence_band_top_percent": {"Cl 3p": 54, "Ga 4p": 22, "Ga 4s": 12, "N 2p": 4, "C 2p": 3, "H 1s": 1, "the rest": 4}, "shares_within_0.3_eV_of_the_conduction_band_bottom_percent": {"C 2p": 68, "N 2p": 22, "H 1s": 2, "Ga 4p": 1, "Cl 3p": 1, "the rest": 5}, "shares_of_the_highest_filled_state_percent": {"Cl 3p": 56, "Ga 4p": 23, "Ga 4s": 11, "N 2p": 4, "C 2p": 2, "the rest": 4}, "shares_of_the_lowest_empty_state_percent": {"C 2p": 67, "N 2p": 22, "H 1s": 3, "Ga 4p": 2, "Cl 3p": 1, "the rest": 5}}, "ground_state": {"method": "r²SCAN+rVV10", "program": "our DFT code", "energy_above_hull_meV_per_atom": 115, "magnetic_order": "none"}, "run_times": {"this_property": ["Our DFT code, r²SCAN+rVV10 single point with density of states (40 atoms, 4×4×4 k-mesh, 648-point k-mesh for the density of states): 72 s on 16 vCPUs (AMD EPYC)."]}}